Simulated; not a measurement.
{"formula": "CsCuPo", "space_group": "C2/m", "property": "spin–orbit splittings at the band edges", "method": {"name": "r²SCAN with spin–orbit coupling", "program": "dft", "known_error": "In our tests on 11 semiconductors with no atom heavier than tellurium, r²SCAN's split-off energies were typically 5% under the measured ones (in Carrier and Wei, arXiv:cond-mat/0403409), while its gaps are usually too narrow, and its spin splittings have had only one test against measurement (Sakano et al., arXiv:1205.3005)."}, "notes": ["The bands, and so the gap, were made self-consistent with spin–orbit coupling, with no atom moved.", "The crystal has an inversion, which with time reversal keeps every level twofold, so no band's spins are split.", "The remaining notes are on the crystal's structure and ground state.", "Rough estimates, from structures that learned potentials relaxed, put some other structures of this formula higher, and DFT didn't calculate them.", "Nearly all the compounds of Po from which the hull is built are copies of like elements' compounds, so a missing competing phase is likelier than usual.", "The ground state's two gaps alone don't show whether spin–orbit coupling has inverted the bands.", "Without spin–orbit coupling, the gap in r²SCAN+rVV10 of a compound of Pb, Bi or Po can be far wider than the real one, as it is in PbTe and Bi₂Te₃."], "caution": "Some of these results are doubtful; see the notes after them.", "values": {"r²SCAN_gap_without_the_coupling_eV": 0.45, "r²SCAN_gap_with_the_coupling_eV": 0.35, "valence_top_at": "Γ", "conduction_bottom_at": "Γ", "valence_spin_splitting_meV": 0, "valence_spin_splitting_coefficient_α_eV_Å": 0, "conduction_spin_splitting_meV": 0, "conduction_spin_splitting_coefficient_α_eV_Å": 0}, "structure": {"cell": {"a": 14.709, "b": 4.442, "c": 6.838, "beta": 103.5}, "sites": [["Cs", "4i", 0.1009, 0, 0.2923], ["Cu", "4i", 0.2198, 0, 0.9244], ["Po", "4i", 0.3735, 0, 0.225]], "relaxed_in": "r²SCAN+rVV10", "starting_structure": "a guess, made by putting other elements into another crystal's structure, with its cell estimated from like compounds, by learned potentials and a fit to DFT's volumes"}, "ground_state": {"method": "r²SCAN+rVV10", "program": "dft", "energy_above_hull_meV_per_atom": 77, "magnetic_order": "none"}, "notes_on_the_results": {"notes": ["In so narrow a gap the coupling may have inverted the bands, which this calculation doesn't check.", "Without the coupling, neither edge is a threefold level that lies clear of the other bands, so no split-off energy is given."]}, "run_times": {"this_property": ["r²SCAN single point, 2 runs (6 atoms): 11 s (48 k-points) and 29 s (200 k-points) on 4 vCPUs (Intel Xeon).", "r²SCAN single point with band energies (6 atoms, 120 k-points, bands at 180 k-points): 19 s on 16 vCPUs (Intel Xeon).", "r²SCAN single point with band energies (6 atoms, 120 k-points, bands at 10 k-points): 19 s on 4 vCPUs (Intel Xeon).", "r²SCAN+SOC single point with band energies (6 atoms, 80 k-points, with a search for the band edges over many further k-points): 88 s on 16 vCPUs (Intel Xeon).", "Together these used 32 vCPU-minutes."]}}